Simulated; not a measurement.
{"material": "amorphous Al₅₇Ta₄₃ oxide", "family": "optical oxide films and glasses", "design": {"base": "Al", "second": "Ta", "second_percent": 43, "third": null, "third_percent": 0, "fourth": null, "fourth_percent": 0}, "nominal_atomic_percent": {"Al": 19.45, "O": 65.87, "Ta": 14.68}, "method": "One cell of this glass, which learned potentials quenched from the melt and DFT then relaxed. One cell's values scatter about the glass's. Springs kept the hot anions from pairing. So fast a quench leaves more disorder than a real glass has, and the composition may really crystallise or unmix. VASP then calculated the cells in r²SCAN+rVV10 at one k-point, without spin. A cell counts as relaxed if no force is over 0.15 eV/Å. A learned potential proposes how the ions follow a strain or a field, and directions in which it slides are pinned. That can leave one cell's modulus a fifth too high. The moduli are Voigt's averages, an upper bound. Neighbours are counted within 1.32 times the cation's usual distance to its three nearest anions, and their means are over the cations. The mean bond length averages each kind of bond's median. The formation energy is from the elements' crystals and molecules, whose runs had their own cutoff and k-meshes, with no correction. The electrons' responses are plain r²SCAN's. The spectrum is of independent electrons on a finer mesh, with the empty bands raised by HSE06's shift. Tauc's line is fitted where α is 30,000 to 200,000 per cm, and no gap is given where it ends well below the cells' lowest transitions. The index is at 633 nm, from ε∞ in a finite field, with that spectrum's dispersion.", "check_against_measurements": {"summary": "Against measurements on dense films and bulk glasses of oxides and oxynitrides, this method's mean error, and its root-mean-square error in a change, were: density 1% low and 5% (45 cases); Young's modulus 18% low and 21% (29 cases); index 1% high and 3% (34 cases); dielectric constant κ 3% low and 37% (76 cases); Tauc gap 13% low and 23% (31 cases, and 1 with no value). Over amorphous materials of all sorts, they were 1% high and 2% for 50 bond lengths, and 1% high and 13% for 53 coordination numbers. No formation energy or thermal conductivity was compared.", "properties": {"density": {"bar": "met", "least_change_taken_as_resolved": "12%"}, "Young's modulus": {"bar": "missed, with an error in a change of 21% (23% among films), against a bar of 11% and 64% for predicting no change", "least_change_taken_as_resolved": "26%"}, "refractive index": {"bar": "missed, with an error in a change of 4.1% among films, against a bar of 3.5% and 19% for predicting no change", "least_change_taken_as_resolved": "7%"}, "dielectric constant κ": {"bar": "missed, with an error in a change of 37% (45% among films), against a bar of 15% and 90% for predicting no change", "least_change_taken_as_resolved": "57%"}, "Tauc gap": {"bar": "missed, with an error in a change of 23%, against a bar of 9% and 39% for predicting no change", "least_change_taken_as_resolved": "26%"}, "mean bond length": {"bar": "missed, with an error in a change of 2.7% among films, against a bar of 2% and 22% for predicting no change", "least_change_taken_as_resolved": "4%"}, "mean coordination number": {"bar": "missed, with an error in a change of 13% (15% among films), against a bar of 10% and 69% for predicting no change", "least_change_taken_as_resolved": "17%"}}}, "atoms_in_the_cell": {"Al": 19, "O": 66, "Ta": 15}, "density_g_per_cm3": 5.694, "youngs_modulus_gpa": 104.452, "mean_coordination": 4.971, "mean_bond_length_angstrom": 1.88, "formation_energy_ev_per_atom": -3.109, "static_dielectric_constant": 12.128, "refractive_index": 1.884, "tauc_gap_ev": 5.099, "bulk_modulus_gpa": 67.366, "shear_modulus_gpa": 42.064, "electronic_dielectric_constant": 3.442, "hse06_gap_between_levels_at_gamma_ev": 5.056, "failures": [], "structure_from_the_learned_potential": {"cubic_cell_side_angstrom": 10.794, "positions_angstrom": {"Al": [[1.836, 5.786, 8.712], [8.547, 8.922, 10.64], [9.833, 2.193, 8.724], [5.169, 1.77, 7.877], [9.61, 6.384, 9.896], [3.955, 2.832, 5.276], [2.725, 5.698, 5.612], [7.326, 5.697, 4.559], [3.437, 8.267, 7.832], [1.023, 8.614, 9.925], [7.85, 3.159, 6.977], [8.459, 8.119, 6.237], [2.625, 10.412, 1.193], [5.582, 4.668, 6.312], [6.287, 9.461, 7.423], [7.64, 0.483, 9.163], [3.837, 10.548, 5.871], [6.311, 2.616, 3.552], [0.782, 7.957, 2.071]], "O": [[1.576, 9.011, 0.806], [5.077, 8.474, 8.453], [7.686, 3.82, 3.468], [3.311, 9.385, 4.573], [6.116, 0.3, 8.099], [5.447, 5.587, 7.9], [5.415, 3.595, 4.654], [2.099, 0.555, 5.627], [3.472, 7.204, 6.419], [10.103, 4.578, 5.28], [4.598, 2.086, 9.644], [8.134, 9.891, 6.215], [5.531, 2.228, 1.986], [8.963, 10.011, 1.178], [4.321, 5.529, 1.977], [10.692, 1.305, 7.458], [3.18, 9.942, 7.438], [1.096, 10.132, 9.163], [7.516, 4.76, 6.067], [6.852, 0.769, 10.786], [6.069, 3.147, 7.277], [10.005, 4.21, 2.626], [5.532, 7.858, 2.969], [8.221, 7.343, 4.659], [5.277, 6.955, 10.491], [2.681, 1.396, 0.627], [7.695, 9.737, 3.503], [5.711, 6.265, 5.159], [7.463, 6.15, 2.753], [9.858, 7.834, 2.284], [3.725, 4.344, 6.199], [2.202, 7.528, 9.001], [3.207, 2.302, 3.783], [1.474, 6.435, 1.626], [2.143, 3.679, 1.623], [2.683, 4.47, 9.46], [8.445, 2.844, 0.725], [1.446, 5.527, 6.935], [0.458, 2.788, 9.719], [1.119, 8.314, 3.709], [7.995, 6.413, 9.282], [8.822, 1.516, 3.04], [0.197, 1.471, 1.434], [7.424, 7.931, 0.937], [1.986, 0.069, 2.782], [10.173, 10.546, 4.358], [9.378, 0.87, 9.966], [9.451, 5.594, 0.593], [5.341, 9.398, 5.873], [8.669, 2.19, 5.579], [9.677, 7.049, 6.885], [7.064, 7.831, 7.229], [7.773, 9.497, 9.207], [3.268, 6.657, 4.038], [9.405, 3.872, 7.825], [1.858, 4.772, 4.259], [8.123, 1.904, 8.235], [0.1, 5.707, 8.965], [0.694, 9.414, 6.401], [2.436, 1.699, 8.298], [6.586, 1.108, 4.414], [10.125, 8.064, 10.195], [6.643, 4.92, 0.78], [4.361, 1.427, 6.3], [0.523, 2.261, 3.993], [4.352, 10.333, 0.899]], "Ta": [[9.653, 3.111, 4.091], [1.125, 9.922, 4.618], [5.148, 1.208, 0.487], [8.147, 8.107, 2.762], [10.307, 5.332, 6.977], [1.331, 0.16, 7.485], [8.374, 4.49, 1.554], [6.257, 6.902, 8.782], [9.26, 1.088, 1.081], [8.25, 0.322, 4.717], [4.605, 7.874, 4.665], [5.814, 6.499, 1.402], [1.798, 2.026, 2.619], [2.269, 2.672, 9.842], [2.521, 5.295, 2.606]]}}, "structure_relaxed_by_dft": {"cubic_cell_side_angstrom": 10.769, "positions_angstrom": {"Al": [[1.874, 5.782, 8.677], [8.515, 8.854, 10.577], [9.796, 2.198, 8.751], [5.174, 1.8, 7.86], [9.616, 6.354, 9.861], [3.94, 2.86, 5.261], [2.716, 5.706, 5.577], [7.323, 5.877, 4.613], [3.445, 8.278, 7.813], [1.034, 8.588, 9.909], [7.848, 3.172, 6.964], [8.49, 8.167, 6.25], [2.621, 10.352, 1.188], [5.585, 4.685, 6.266], [6.325, 9.46, 7.391], [7.622, 0.483, 9.147], [3.824, 10.556, 5.864], [6.235, 2.611, 3.495], [0.812, 7.899, 2.093]], "O": [[1.571, 8.956, 0.822], [5.087, 8.482, 8.425], [7.689, 3.653, 3.333], [3.284, 9.393, 4.57], [6.107, 0.321, 8.079], [5.461, 5.589, 7.868], [5.398, 3.622, 4.612], [2.062, 0.569, 5.624], [3.452, 7.227, 6.388], [10.141, 4.508, 5.31], [4.595, 2.069, 9.616], [8.066, 9.916, 6.252], [5.453, 2.214, 1.946], [8.882, 9.888, 1.208], [4.323, 5.444, 1.972], [10.639, 1.318, 7.469], [3.173, 9.951, 7.429], [1.121, 10.124, 9.181], [7.53, 4.768, 5.981], [6.864, 0.736, 0.022], [6.072, 3.17, 7.23], [9.978, 4.313, 2.692], [5.494, 7.828, 2.938], [8.252, 7.435, 4.651], [5.231, 6.942, 10.471], [2.683, 1.351, 0.634], [7.596, 9.717, 3.497], [5.694, 6.308, 5.183], [7.464, 6.141, 2.79], [9.868, 7.758, 2.266], [3.73, 4.368, 6.184], [2.218, 7.527, 8.975], [3.181, 2.311, 3.78], [1.509, 6.398, 1.597], [2.088, 3.624, 1.552], [2.699, 4.471, 9.456], [8.508, 2.81, 0.691], [1.471, 5.533, 6.915], [0.429, 2.807, 9.745], [1.118, 8.269, 3.735], [8.002, 6.433, 9.262], [8.815, 1.414, 3.031], [0.189, 1.392, 1.415], [7.408, 7.853, 0.904], [1.977, 0.038, 2.779], [10.097, 10.458, 4.385], [9.357, 0.795, 9.935], [9.471, 5.552, 0.567], [5.32, 9.398, 5.865], [8.607, 2.183, 5.571], [9.683, 7.055, 6.869], [7.072, 7.806, 7.191], [7.734, 9.461, 9.157], [3.269, 6.628, 4.01], [9.373, 3.886, 7.831], [1.85, 4.748, 4.243], [8.083, 1.944, 8.272], [0.143, 5.681, 8.944], [0.676, 9.387, 6.434], [2.395, 1.732, 8.311], [6.5, 1.113, 4.376], [10.11, 8.045, 10.139], [6.655, 4.907, 0.771], [4.331, 1.462, 6.3], [0.467, 2.224, 3.931], [4.347, 10.252, 0.897]], "Ta": [[9.589, 3.125, 4.082], [1.095, 9.887, 4.639], [5.126, 1.157, 0.466], [8.159, 8.127, 2.704], [10.303, 5.33, 6.976], [1.324, 0.19, 7.5], [8.375, 4.458, 1.533], [6.254, 6.911, 8.764], [9.216, 1.021, 1.086], [8.166, 0.328, 4.687], [4.571, 7.893, 4.649], [5.793, 6.471, 1.4], [1.784, 1.984, 2.602], [2.244, 2.693, 9.877], [2.521, 5.23, 2.58]]}}, "run_times": ["melt and quench on the learned potential PET-MAD-S 1.6 (with VASP's single points, to correct its pressure), 4 runs (99 to 100 atoms): 6,459 to 7,267 s each on 4 vCPUs (AMD EPYC).", "r²SCAN+rVV10 relaxation in VASP, 6 runs (99 to 100 atoms): 370 to 891 s each on 16 vCPUs (AMD EPYC).", "r²SCAN response to a field in VASP, 4 runs (99 to 100 atoms): 995 to 1,584 s each on 16 vCPUs (AMD EPYC, Intel Xeon).", "r²SCAN+rVV10 force constants in VASP, 4 runs (99 to 100 atoms): 459 to 736 s each on 16 vCPUs (AMD EPYC, Intel Xeon).", "r²SCAN+rVV10 elastic constants in VASP, 6 runs (99 to 100 atoms): 648 to 1,241 s each on 16 vCPUs (AMD EPYC, Intel Xeon).", "HSE06 levels in VASP, 4 runs (99 to 100 atoms): 122 to 240 s each on 16 vCPUs (AMD EPYC).", "r²SCAN optical spectrum in VASP, 4 runs (99 to 100 atoms): 583 to 690 s each on 16 vCPUs (AMD EPYC).", "melt and quench on the learned potential PET-MAD-S 1.6, 2 runs (99 to 100 atoms): 3,694 to 3,704 s each on 4 vCPUs (Intel Xeon)."]}